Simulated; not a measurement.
{"formula": "C5H8NO4Tl", "space_group": "P2_1", "property": "Bader charges", "method": {"name": "r²SCAN+rVV10, with Bader's analysis of the density", "program": "our DFT code", "known_error": "In our tests on over 100 crystals, our DFT code's and VASP's mean charges of an element differed by 0.01 e in the median, and by about 0.3 e at most, in perchlorates, where our DFT code's match a calculation with all the electrons."}, "notes": ["Sites are numbered by element in the order of the structure's list, and are given only where an element's atoms differ by 0.05 e or more.", "A Bader charge is not an oxidation state: in a salt it's usually smaller, and in an alloy it also counts how the atoms share the space.", "Our own script averages the atoms' charges, and gives any maximum of the density on a bond between two like atoms of a non-metal or metalloid to those atoms.", "The values leave out spin–orbit coupling.", "The remaining notes are on the crystal's structure and ground state.", "The gap in r²SCAN+rVV10 is typically 20 to 30% too narrow, by our tests.", "With spin–orbit coupling a gap in r²SCAN+rVV10 is usually too narrow, so it needn't be nearer the real one than the gap without."], "caution": "The crystal's structure or ground state is in some doubt; see the notes after the results.", "values": {"mean_charges_e": {"Tl": 0.8, "C": 0.75, "O": -1.28, "N": -1.18, "H": 0.22}, "charges_of_unlike_sites_e": {"C1": -0.01, "C2": 0.02, "C3": 1.71, "C4": 0.3, "C5": 1.74, "C6": 1.74, "C7": 0.3, "C8": -0.03, "C9": 0.03, "C10": 1.7, "H1": 0.08, "H2": 0.51, "H3": 0.03, "H4": 0.01, "H5": 0.04, "H6": 0.5, "H7": 0.04, "H8": 0.51, "H9": 0.02, "H10": 0.49, "H11": 0.51, "H12": 0.03, "H13": 0.05, "H14": 0.02, "H15": 0.53, "H16": 0.09}, "mean_basin_volumes_Å3": {"Tl": 30.6, "C": 6.6, "O": 16.3, "N": 12.6, "H": 4.9}}, "structure": {"cell": {"a": 9.367, "b": 5.289, "c": 15.175, "beta": 104.97}, "sites": [["Tl", "2a", 0.1764, -0.0088, 0.0808], ["Tl", "2a", 0.3138, 0.5004, 0.9097], ["C", "2a", 0.0057, 0.4873, 0.2265], ["C", "2a", 0.0121, 0.7448, 0.2719], ["C", "2a", 0.0485, 0.9915, 0.8767], ["C", "2a", 0.0674, 0.7286, 0.3754], ["C", "2a", 0.226, 0.6287, 0.4045], ["C", "2a", 0.2895, 0.6764, 0.6245], ["C", "2a", 0.4395, 0.8018, 0.6322], ["C", "2a", 0.4509, 0.9975, 0.7877], ["C", "2a", 0.473, 0.3322, 0.2686], ["C", "2a", 0.4753, 0.4975, 0.1104], ["O", "2a", 0.0581, 0.7814, 0.9175], ["O", "2a", 0.0816, 0.1994, 0.9175], ["O", "2a", 0.1742, 0.8061, 0.5916], ["O", "2a", 0.2474, 0.3961, 0.4134], ["O", "2a", 0.2889, 0.455, 0.6528], ["O", "2a", 0.3264, 0.795, 0.4145], ["O", "2a", 0.3378, 0.457, 0.0838], ["O", "2a", 0.4441, 0.0444, 0.9427], ["N", "2a", 0.0648, 0.9827, 0.4166], ["N", "2a", 0.419, 0.0479, 0.5833], ["H", "2a", 0.0059, 0.1061, 0.5986], ["H", "2a", 0.0399, 0.5637, 0.5971], ["H", "2a", 0.0669, 0.8589, 0.7482], ["H", "2a", 0.0836, 0.8729, 0.2459], ["H", "2a", 0.0983, 0.3292, 0.7443], ["H", "2a", 0.1043, 0.9614, 0.4866], ["H", "2a", 0.1141, 0.3952, 0.2433], ["H", "2a", 0.1343, 0.1127, 0.3976], ["H", "2a", 0.3354, 0.9415, 0.7784], ["H", "2a", 0.3671, 0.0156, 0.5158], ["H", "2a", 0.3578, 0.1764, 0.6098], ["H", "2a", 0.3635, 0.407, 0.2667], ["H", "2a", 0.4468, 0.1953, 0.7652], ["H", "2a", 0.4562, 0.142, 0.2395], ["H", "2a", 0.4787, 0.6345, 0.4148], ["H", "2a", 0.5033, 0.6813, 0.598]], "relaxed_in": "r²SCAN+rVV10", "starting_structure": "a measured one from the Crystallography Open Database"}, "ground_state": {"method": "r²SCAN+rVV10", "program": "our DFT code", "energy_above_hull_meV_per_atom": 94, "magnetic_order": "none"}, "notes_on_the_results": {"notes": ["The remaining notes are on the crystal's structure and ground state.", "The ground state's band edges weren't searched for again with spin–orbit coupling, so its gap with that may be too wide."]}, "run_times": {"this_property": ["Our DFT code, r²SCAN+rVV10 single point with Bader charges (76 atoms, 60 k-points): 63 s on 16 vCPUs (AMD EPYC)."]}}